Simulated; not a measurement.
{"formula": "Rb2ZnI4", "space_group": "P2_1/m", "property": "surface energy and band edges", "of": {"face": "(0 0 1)", "termination": "Rb, with I at 2.20 Å beneath it as cut"}, "method": {"name": "r²SCAN+rVV10 on a slab, with HSE06 for the band edges that are marked so", "program": "dft", "known_error": "In our tests on ten faces, ionisation energies were on average 0.4 eV off in HSE06 and 0.8 in r²SCAN, and up to 1.1 and 1.7 too low (MgO), and seven faces' affinities 0.3 and 0.4 eV off on average, and up to 0.9 and 1.2; the surface energy is untested."}, "notes": ["The cut isn't flat, but goes round some atoms.", "The cut breaks 16.4 Rb–I (3.71 to 4.13 Å) bonds per nm², for the two new faces together.", "The slab is bare and stoichiometric. A learned potential (PET-OMat) chose its cut and starting positions, from which r²SCAN+rVV10 relaxed it, with its middle held. A reconstruction may have been missed.", "The remaining notes are on the crystal's structure and ground state.", "The gap of a halide in r²SCAN+rVV10 is typically 25 to 35% too narrow, by our tests.", "With spin–orbit coupling a gap in r²SCAN+rVV10 is usually too narrow, so it needn't be nearer the real one than the gap without."], "values": {"surface_energy_J_per_m2": 0.33, "ionisation_energy_eV": 3.57, "electron_affinity_eV": -0.03, "ionisation_energy_hse06_eV": 3.94, "electron_affinity_hse06_eV": -0.22, "tensile_surface_stress_averaged_over_directions_N_per_m": -0.2, "outer_atoms_move_out_from_slab_middle_A": {"Rb": -0.54}}, "structure": {"cell": {"a": 7.567, "b": 8.058, "c": 10.287, "beta": 109.81}, "sites": [["Rb", "2e", 0.1942, 0.25, 0.0376], ["Rb", "2e", 0.2967, 0.25, 0.5869], ["Zn", "2e", 0.8037, 0.25, 0.2163], ["I", "2e", 0.5798, 0.25, 0.3596], ["I", "2e", 0.6308, 0.25, 0.9472], ["I", "4f", 0.0256, 0.5066, 0.2799]], "relaxed_in": "r²SCAN+rVV10", "starting_structure": "a calculated one from the Materials Project", "slab": {"atoms": 42, "thickness_A": 29.0, "surface_cell": {"a": 7.57, "b": 8.06, "gamma": 90.0}}}, "ground_state": {"method": "r²SCAN+rVV10", "program": "dft", "energy_above_hull_meV_per_atom": 0, "magnetic_order": "none"}, "notes_on_the_results": {"notes": ["The values leave out spin–orbit coupling, which takes the crystal's gap from 3.59 to 3.37 eV, and can move both band edges.", "Another cut of this face gives 0.17 J/m²."]}, "run_times": {"this_property": ["The learned potential PET-OMat, first guess at the structure, which DFT may not use (14 atoms): 11 s on 4 vCPUs (Intel Xeon).", "The learned potential PET-OMat, screening and relaxations of candidate slabs, 3 runs (at most 128 atoms): from 76 s (1 face) to 6.8 min (14 faces) on 16 vCPUs, summing to 9.4 min.", "r²SCAN+rVV10 relaxation in a fixed cell, 8 runs (6 k-points, cell with vacuum): from 23 s (42 atoms, 4 steps) to 67 s (42 atoms, 7 steps) on 16 vCPUs (AMD EPYC), summing to 5.1 min.", "r²SCAN+rVV10 single point, 9 runs (cell with vacuum): from 7 s (28 atoms, 4 k-points) to 34 s (42 atoms, 6 k-points) on 16 vCPUs (AMD EPYC), summing to 3.2 min.", "r²SCAN+rVV10 single point, 6 runs: from 12 s (14 atoms, 3×3×3 k-mesh) to 36 s (28 atoms, 4 k-points, cell with vacuum) on 4 vCPUs (AMD EPYC), summing to 2.1 min.", "r²SCAN+rVV10 single point with band energies, 4 runs (42 atoms, cell with vacuum): from 50 s to 84 s (both of those: 6 k-points, bands at 17 k-points) on 16 vCPUs (AMD EPYC), summing to 4.2 min.", "r²SCAN+rVV10 single point with band energies, 2 runs (14 atoms, bands at 1 k-point): 10 s (12 k-points) and 11 s (18 k-points) on 4 vCPUs (AMD EPYC).", "HSE06 single point with band energies (14 atoms, 12 k-points, bands at 2 k-points): 22 s on 16 vCPUs (AMD EPYC).", "HSE06 single point, 4 runs (28 atoms, cell with vacuum): from 28 s to 61 s (both of those: 4 k-points) on 16 vCPUs (AMD EPYC), summing to 3.1 min.", "Together these used 7.0 vCPU-hours.", "These runs were for 4 cuts of its faces together."]}}